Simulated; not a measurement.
{"material": "amorphous Y₀.₇Ta₀.₃O₁.₃₁N₀.₃₃ on monolayer MoS₂", "family": "amorphous insulators on monolayer channels", "design": {"channel": "MoS2", "host": "Y", "guest": "Ta", "share": 0.3, "nitrogen": 0.2}, "what": "one cell of amorphous Y₀.₇Ta₀.₃O₁.₃₁N₀.₃₃", "formula": "Ta11Y25N12O47", "method": "Quenched from the melt with the learned potential PET-MAD, which also gave the vibrations, and relaxed with its cell in r²SCAN (our DFT code). The gap with vibrations is from one snapshot, so its difference from the gap at rest is noisy. A gap is at Γ. It passes over one filled level for every 20 anions, and up to as many empty ones that are spread over fewer than ten atoms. The optical permittivity is from r²SCAN in VASP.", "check_against_measurements": {"summary": "This method failed its check, against 20 barriers for holes by photoemission on MoS₂ and WS₂ of one or more layers. A change of insulator was 1.31 eV off (root mean square), where 0.5 was allowed and predicting no change gives 1.28. The values were 1.0 eV off, and the worst, one each of TiO₂ and ZnO, 2.5 eV. Three changes of channel on silica were 0.95 eV off, against 0.57. Six conduction edges by internal photoemission were from 0.4 eV too low to 1.4 eV too high. These figures are from before hydrogen was tethered to the anions in the melt. The channel's gap, which the barrier for electrons subtracts, is unchecked, as are the density, the permittivity and the bonds.", "properties": {}}, "caveats": ["By our own rule, a cell is partly crystallised if its cations' strongest Bragg peak is over half a perfect crystal's. Glassy ones have 0.15 to 0.4 of it, and some lie between.", "The hybrid's gaps of these glasses can miss those of real films by about 2 eV either way. Silica's is 9.9 eV against a measured 8.9 (Afanas'ev and Stesmans, 2000)."], "quench_ps": 13.8, "partly_crystallised": false, "density_g_cm3": 6.194, "optical_permittivity_zz": 4.422, "gap_ev": {"r2scan": 3.215, "hse06": 4.111, "dielectric_dependent_pbe0": 4.674, "dielectric_dependent_pbe0_with_vibrations": 4.738}, "cations": {"Ta": {"anions_around": 5.273, "median_bond_angstrom": 1.984}, "Y": {"anions_around": 6.48, "median_bond_angstrom": 2.312}}, "largest_force_left_ev_angstrom": 0.056, "structure_from_learned_potential": {"lattice_angstrom": [[11.202, 0.0, 0.0], [0.0, 11.202, 0.0], [0.0, 0.0, 11.202]], "sites_fractional": [["O", 0.2758, 0.301, 0.1089], ["O", 0.5018, 0.9834, 0.8836], ["O", 0.4248, 0.6483, 0.3819], ["Ta", 0.8558, 0.2854, 0.6661], ["Ta", 0.8111, 0.6857, 0.4861], ["N", 0.8994, 0.6874, 0.9673], ["Y", 0.3151, 0.5652, 0.7724], ["O", 0.2923, 0.0718, 0.2084], ["Ta", 0.02, 0.5827, 0.6112], ["Y", 0.3542, 0.2274, 0.7172], ["Y", 0.3591, 0.23, 0.3008], ["Ta", 0.0032, 0.6471, 0.0933], ["O", 0.613, 0.6831, 0.9322], ["O", 0.9081, 0.5158, 0.1713], ["Y", 0.9321, 0.1436, 0.2098], ["Y", 0.7243, 0.6022, 0.063], ["Y", 0.7085, 0.8653, 0.2852], ["N", 0.516, 0.3271, 0.6611], ["O", 0.4705, 0.2809, 0.8877], ["O", 0.2402, 0.0935, 0.8391], ["N", 0.205, 0.8535, 0.3413], ["Y", 0.7104, 0.7006, 0.7678], ["Y", 0.2915, 0.6733, 0.0609], ["O", 0.5439, 0.8536, 0.4024], ["O", 0.1733, 0.5911, 0.2174], ["Ta", 0.5614, 0.5804, 0.3028], ["O", 0.762, 0.2712, 0.2063], ["O", 0.2377, 0.3775, 0.7667], ["Y", 0.1985, 0.1323, 0.0394], ["N", 0.8842, 0.6913, 0.6438], ["N", 0.7345, 0.2404, 0.7914], ["Ta", 0.1754, 0.8597, 0.5192], ["Y", 0.868, 0.9104, 0.9972], ["Y", 0.5851, 0.4778, 0.5698], ["Y", 0.5644, 0.8572, 0.0113], ["O", 0.0246, 0.259, 0.0639], ["Y", 0.0738, 0.4026, 0.8525], ["O", 0.2405, 0.3834, 0.3393], ["N", 0.1188, 0.7032, 0.5289], ["Y", 0.0666, 0.0616, 0.7385], ["Y", 0.114, 0.4006, 0.1789], ["Y", 0.8263, 0.2549, 0.9758], ["Y", 0.8229, 0.4125, 0.3359], ["O", 0.7614, 0.0661, 0.3287], ["O", 0.9936, 0.997, 0.3176], ["O", 0.4866, 0.0741, 0.6747], ["O", 0.0572, 0.9765, 0.5461], ["O", 0.8269, 0.8449, 0.4403], ["O", 0.7264, 0.899, 0.8584], ["N", 0.7154, 0.6479, 0.3013], ["N", 0.653, 0.666, 0.545], ["N", 0.7335, 0.0503, 0.6274], ["O", 0.1747, 0.8883, 0.707], ["Y", 0.8802, 0.0267, 0.4879], ["Ta", 0.6088, 0.3524, 0.8126], ["O", 0.9835, 0.9367, 0.8484], ["O", 0.9425, 0.4318, 0.6955], ["Y", 0.2333, 0.5824, 0.3968], ["O", 0.6599, 0.5062, 0.7498], ["N", 0.5584, 0.8345, 0.6878], ["O", 0.1349, 0.4728, 0.536], ["O", 0.9934, 0.3011, 0.3234], ["O", 0.0983, 0.5221, 0.0094], ["O", 0.5769, 0.9928, 0.1788], ["O", 0.4185, 0.7998, 0.1329], ["O", 0.6763, 0.4016, 0.9768], ["O", 0.4261, 0.6136, 0.6138], ["O", 0.7293, 0.8114, 0.1052], ["O", 0.3481, 0.8578, 0.5563], ["O", 0.9724, 0.2316, 0.8274], ["O", 0.0491, 0.0129, 0.1004], ["O", 0.9769, 0.1882, 0.5877], ["O", 0.3606, 0.528, 0.9513], ["O", 0.5918, 0.433, 0.3721], ["Ta", 0.6261, 0.9843, 0.7443], ["Y", 0.4483, 0.3852, 0.0447], ["O", 0.2946, 0.7496, 0.8648], ["O", 0.9126, 0.5466, 0.458], ["N", 0.7591, 0.3267, 0.5337], ["Y", 0.0908, 0.775, 0.8498], ["O", 0.2865, 0.2016, 0.5179], ["Y", 0.1239, 0.2925, 0.4803], ["Ta", 0.6368, 0.1461, 0.2268], ["Y", 0.3567, 0.9175, 0.7659], ["Ta", 0.0801, 0.8814, 0.2194], ["N", 0.1204, 0.7854, 0.0636], ["O", 0.1097, 0.5928, 0.7615], ["O", 0.5351, 0.1461, 0.3675], ["O", 0.7925, 0.0875, 0.068], ["Ta", 0.4991, 0.7603, 0.5444], ["O", 0.5311, 0.5445, 0.1451], ["O", 0.9559, 0.7678, 0.2283], ["Y", 0.6036, 0.1807, 0.548], ["Y", 0.3938, 0.917, 0.2791], ["O", 0.5158, 0.2499, 0.1706]]}, "structure_after_r2scan": {"lattice_angstrom": [[10.771, -0.452, -0.292], [-0.452, 11.133, -0.293], [-0.292, -0.293, 11.511]], "sites_fractional": [["O", 0.2448, 0.2785, 0.1011], ["O", 0.536, 0.9962, 0.8806], ["O", 0.4211, 0.6468, 0.3943], ["Ta", 0.8564, 0.2549, 0.6687], ["Ta", 0.8601, 0.7098, 0.5249], ["N", 0.8868, 0.6996, 0.9622], ["Y", 0.3791, 0.5919, 0.7931], ["O", 0.2496, 0.0274, 0.1951], ["Ta", 0.0329, 0.5631, 0.6404], ["Y", 0.3597, 0.2426, 0.6727], ["Y", 0.3323, 0.2126, 0.2872], ["Ta", 0.9895, 0.6547, 0.0881], ["O", 0.5705, 0.6769, 0.9071], ["O", 0.8775, 0.5217, 0.142], ["Y", 0.906, 0.1646, 0.235], ["Y", 0.6976, 0.6106, 0.0476], ["Y", 0.7054, 0.8399, 0.2769], ["N", 0.5543, 0.322, 0.6417], ["O", 0.4657, 0.284, 0.8544], ["O", 0.2744, 0.09, 0.7594], ["N", 0.1939, 0.8532, 0.3517], ["Y", 0.7264, 0.7173, 0.7751], ["Y", 0.2866, 0.637, 0.0818], ["O", 0.5615, 0.8538, 0.4121], ["O", 0.152, 0.5914, 0.2254], ["Ta", 0.5243, 0.5603, 0.2957], ["O", 0.7345, 0.2807, 0.2165], ["O", 0.278, 0.4035, 0.7273], ["Y", 0.1191, 0.129, 0.0194], ["N", 0.9206, 0.7, 0.685], ["N", 0.7566, 0.2594, 0.8189], ["Ta", 0.1676, 0.844, 0.5219], ["Y", 0.8632, 0.9091, 0.0119], ["Y", 0.6588, 0.4744, 0.5645], ["Y", 0.5164, 0.8481, 0.0047], ["O", 0.9755, 0.2542, 0.0765], ["Y", 0.1369, 0.4061, 0.8508], ["O", 0.2343, 0.383, 0.329], ["N", 0.0782, 0.6921, 0.5116], ["Y", 0.0816, 0.0491, 0.7377], ["Y", 0.1029, 0.4008, 0.1727], ["Y", 0.7833, 0.2781, 0.0179], ["Y", 0.8073, 0.4494, 0.3091], ["O", 0.7471, 0.0647, 0.3317], ["O", 0.0246, 0.1177, 0.3726], ["O", 0.51, 0.0713, 0.6609], ["O", 0.0521, 0.9572, 0.5549], ["O", 0.8467, 0.8436, 0.4269], ["O", 0.7724, 0.9166, 0.8396], ["N", 0.6764, 0.6305, 0.2516], ["N", 0.6865, 0.6875, 0.5552], ["N", 0.7677, 0.082, 0.6399], ["O", 0.1771, 0.8622, 0.7085], ["Y", 0.8921, 0.0353, 0.4835], ["Ta", 0.6178, 0.3569, 0.801], ["O", 0.0437, 0.9596, 0.9028], ["O", 0.9642, 0.4216, 0.7156], ["Y", 0.2184, 0.5767, 0.4018], ["O", 0.6806, 0.516, 0.7593], ["N", 0.5766, 0.8479, 0.6903], ["O", 0.1197, 0.4713, 0.5327], ["O", 0.9767, 0.3514, 0.3119], ["O", 0.0877, 0.5332, 0.0072], ["O", 0.5488, 0.9678, 0.1741], ["O", 0.4273, 0.7635, 0.1643], ["O", 0.6407, 0.4146, 0.9868], ["O", 0.4499, 0.615, 0.6183], ["O", 0.7024, 0.8148, 0.0856], ["O", 0.3512, 0.8406, 0.5533], ["O", 0.0825, 0.2155, 0.8592], ["O", 0.0004, 0.0158, 0.1397], ["O", 0.0063, 0.1905, 0.6128], ["O", 0.3227, 0.496, 0.9469], ["O", 0.5893, 0.4349, 0.3762], ["Ta", 0.6513, 0.0024, 0.7514], ["Y", 0.427, 0.3505, 0.0257], ["O", 0.3311, 0.7724, 0.891], ["O", 0.862, 0.5417, 0.4851], ["N", 0.7801, 0.3062, 0.535], ["Y", 0.1106, 0.7783, 0.8622], ["O", 0.2934, 0.2081, 0.4804], ["Y", 0.1116, 0.2829, 0.463], ["Ta", 0.6162, 0.1271, 0.2136], ["Y", 0.3737, 0.9319, 0.746], ["Ta", 0.1122, 0.8945, 0.2051], ["N", 0.1423, 0.7854, 0.0771], ["O", 0.1539, 0.6029, 0.7616], ["O", 0.5033, 0.1167, 0.3494], ["O", 0.7422, 0.0941, 0.0865], ["Ta", 0.5194, 0.7551, 0.5486], ["O", 0.4334, 0.5021, 0.161], ["O", 0.9475, 0.7895, 0.2016], ["Y", 0.6065, 0.162, 0.5236], ["Y", 0.4016, 0.9038, 0.3014], ["O", 0.4906, 0.2191, 0.152]]}, "run_times": ["r²SCAN and HSE06 on the channel in our DFT code, 2 runs (3 to 12 atoms): 8 to 30 s each on 16 vCPUs (AMD EPYC, Intel Xeon).", "melt, quench and vibrations of the glass with PET-MAD, 6 runs (95 atoms): 1,697 to 2,143 s each on 4 vCPUs (AMD EPYC).", "r²SCAN relaxation of the glass in our DFT code, 6 runs (95 atoms): 144 to 539 s each on 16 vCPUs (AMD EPYC, Intel Xeon).", "levels of the glass in our DFT code, once with HSE06 and twice with dielectric-dependent PBE0, 6 runs (95 atoms): 181 to 455 s each on 16 vCPUs (AMD EPYC, Intel Xeon).", "melt and quench of the film with PET-MAD, 16 runs (117 atoms): 1,217 to 2,464 s each on 4 vCPUs (AMD EPYC).", "relaxation of the sheet on the film with PET-MAD and D3, 16 runs (153 atoms): 369 to 781 s each on 4 vCPUs (AMD EPYC).", "r²SCAN+rVV10 relaxation of the stack in our DFT code, 15 runs (153 atoms): 61 to 150 s each on 16 vCPUs (AMD EPYC, Intel Xeon).", "r²SCAN+rVV10 relaxation of the stack in our DFT code, with no result as it stopped with an error, 2 runs: 111 to 113 s each on 16 vCPUs (AMD EPYC)."]}